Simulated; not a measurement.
{"material": "rock-salt CaO with 1 Zn for Ca in 16 formula units, stress-free", "wanted": "its energy against competing phases", "series": ["rock-salt MO with 1 Zn for M in 16 formula units, stress-free: M changes", "rock-salt CaO with 1 M for Ca in 16 formula units, stress-free: M changes", "rock-salt CaO with n times 1 Zn for Ca, with its cations in a quasi-random order, stress-free: the share changes"], "method": "Plane-wave PAW DFT in VASP 6.6.1 (a patched build, r10), at 0 K and without spin, in a neutral periodic cell, Ca₁₅ZnO₁₆. It has a cutoff of 600 eV, mostly the GW potentials, a correction for Pulay stress, and 16 k-points, moved a quarter of a step off Γ. The learned potential PET-MAD searched for distortions from 34 shaken starts, and PBEsol relaxed its lowest 3 minima and went on from the lowest. Each functional relaxed the atoms and the lattice itself, and went on downhill wherever a vibration at Γ was unstable, alone or with a strain, whose stiffness was taken from the learned potential. So only distortions with this cell's period were tried. Each other phase has its own search and relaxations, in a cell and on a k-mesh of its own. The wurtzite cell had no test of its vibrations in DFT. HSE06's energies are for the r²SCAN+rVV10 structures, as PBEsol's on a fine k-mesh plus the hybrid's change from it on a coarse one.", "definitions": "A formula unit is that of the undoped host, CaO, with its share of any added or missing atoms. Energies have no zero-point or thermal part, and no surfaces. A cell's framework is the bonds of the cations on Ca's sites, up to 1.3 times each one's mean length. The cell counts as its phase while it keeps most of the ideal framework's bonds, gains few others, and keeps roughly its shape, so it may be tilted, distorted, or rebuilt around a dopant. Coordinations are Hoppe's effective ones. Wurtzite includes its flattened form, in which each atom has five bonds. Other compounds of these elements, which weren't tried, may lie lower.", "known_errors": ["Against measurements, where the first method is judged by marks that were set beforehand.", "Whether (Be,Mg)O films grow as rock salt or as wurtzite, in r²SCAN+rVV10, PBEsol, the LDA and HSE06: it's right in 2, 2, 2 and 2 of 2 (mark 100%). That passes.", "No energy of splitting has a check against measurements.", "In four cases, finer k-meshes moved these energies by up to 1.5 meV per formula unit (6% of that difference), and HSE06's by up to 4 meV (1% of that one).", "A doped cell is one arrangement, and not an average over them. So the arrangement, and the cell's shape, can decide the sign of a change, and of a trend with the share.", "The learned potential slightly favours polar forms. Of the first 135 cells that were searched again from another seed, two ended lower, by 1 and 4 meV per formula unit. "], "a_formula_unit_could_split_into": {"rock-salt CaO": 0.937, "wurtzite ZnO": 0.063}, "the wurtzite phase's energy over the rock-salt one's, in meV per formula unit": {"r²SCAN+rVV10": 218.7, "PBEsol": 157.7, "LDA": 198.1, "HSE06": 134.8, "methods_agree_on_the_sign": "yes"}, "its energy over the compounds into which it could split, in meV per formula unit": {"r²SCAN+rVV10": 43.9, "PBEsol": 42.7, "LDA": 44.0, "HSE06": 49.9, "methods_agree_on_the_sign": "yes"}, "changes": {"from": "rock-salt CaO, stress-free", "the wurtzite phase's energy over the rock-salt one's, in meV per formula unit": {"r²SCAN+rVV10": -22.7, "PBEsol": -22.0, "LDA": -23.9, "HSE06": -25.9, "methods_agree_on_the_sign": "yes"}}, "each_phase_in_r²SCAN+rVV10": {"rock-salt": {"space_group": "Im-3m", "a_b_c_A": [4.746, 4.746, 4.746], "volume_per_formula_unit_A3": 26.73, "mean_bond_A_and_coordination": {"Ca": [2.377, 6.0], "Zn": [2.306, 6.0]}, "framework's_bonds": {"ideal": 96, "lost": 0, "new": 0}, "largest_shift_from_an_ideal_site_A": 0.07, "HSE06_gap_eV": 5.5}, "wurtzite": {"space_group": "Pm", "a_b_c_A": [3.93, 3.924, 4.753], "volume_per_formula_unit_A3": 31.72, "mean_bond_A_and_coordination": {"Ca": [2.311, 4.9], "Zn": [2.106, 4.0]}, "framework's_bonds": {"ideal": 64, "lost": 0, "new": 16}, "largest_shift_from_an_ideal_site_A": 0.56, "HSE06_gap_eV": 4.48}, "rock-salt CaO": {"space_group": "Fm-3m", "a_b_c_A": [4.777, 4.777, 4.777], "volume_per_formula_unit_A3": 27.25, "mean_bond_A_and_coordination": {"Ca": [2.388, 6.0]}, "framework's_bonds": {"ideal": 48, "lost": 0, "new": 0}, "largest_shift_from_an_ideal_site_A": 0.0, "HSE06_gap_eV": 5.34}, "wurtzite ZnO": {"space_group": "P6_3mc", "a_b_c_A": [3.227, 3.229, 5.207], "volume_per_formula_unit_A3": 23.5, "mean_bond_A_and_coordination": {"Zn": [1.969, 4.0]}, "framework's_bonds": {"ideal": 16, "lost": 0, "new": 0}, "largest_shift_from_an_ideal_site_A": 0.03, "HSE06_gap_eV": 2.57}}, "run_times": ["a search with the learned potential PET-MAD, 4 runs (8 to 32 atoms): 34 to 107 s each on 16 vCPUs (AMD EPYC, Intel Xeon).", "PBEsol relaxation in VASP, 6 runs (32 atoms): 76 to 775 s each on 32 vCPUs (AMD EPYC).", "PBEsol forces on displaced atoms in VASP (32 atoms): 955 s on 32 vCPUs (AMD EPYC).", "r²SCAN+rVV10 relaxation in VASP, 2 runs (32 atoms): 620 to 1,054 s each on 32 vCPUs (AMD EPYC, Intel Xeon).", "PBEsol permittivity and Born charges by perturbation theory in VASP, 2 runs (32 atoms): 1,152 to 1,269 s each on 32 vCPUs (AMD EPYC).", "r²SCAN+rVV10 forces on displaced atoms in VASP, 2 runs (32 atoms): 509 to 1,064 s each on 32 vCPUs (AMD EPYC).", "r²SCAN+rVV10 forces on a crystal that slides across the grid in VASP (32 atoms): 239 s on 16 vCPUs (Intel Xeon).", "r²SCAN+rVV10 relaxation under constant forces in VASP, 2 runs (32 atoms): 1,282 to 1,561 s each on 32 vCPUs (AMD EPYC, Intel Xeon).", "r²SCAN+rVV10 levels on a fine mesh in VASP (32 atoms): 440 s on 32 vCPUs (AMD EPYC).", "PBEsol relaxation under constant forces in VASP (32 atoms): 443 s on 32 vCPUs (Intel Xeon).", "PBEsol levels on a fine mesh in VASP, 3 runs (32 atoms): 192 to 322 s each on 32 vCPUs (AMD EPYC, Intel Xeon).", "LDA relaxation in VASP, 2 runs (32 atoms): 113 to 284 s each on 32 vCPUs (AMD EPYC, Intel Xeon).", "LDA forces on displaced atoms in VASP (32 atoms): 347 s on 32 vCPUs (AMD EPYC).", "LDA permittivity and Born charges by perturbation theory in VASP (32 atoms): 1,423 s on 32 vCPUs (AMD EPYC).", "LDA relaxation under constant forces in VASP (32 atoms): 644 s on 32 vCPUs (AMD EPYC).", "LDA levels on a fine mesh in VASP (32 atoms): 362 s on 32 vCPUs (AMD EPYC).", "HSE06 single point in VASP, 4 runs (8 to 32 atoms): 93 to 1,563 s each on 32 vCPUs (AMD EPYC, Intel Xeon).", "dielectric-dependent hybrid single point in VASP (32 atoms): 1,492 s on 32 vCPUs (AMD EPYC).", "PBEsol relaxation in VASP, 4 runs (8 to 16 atoms): 9 to 160 s each on 16 vCPUs (AMD EPYC).", "PBEsol forces on displaced atoms in VASP (16 atoms): 248 s on 16 vCPUs (AMD EPYC).", "r²SCAN+rVV10 relaxation in VASP, 2 runs (8 to 16 atoms): 81 to 951 s each on 16 vCPUs (AMD EPYC, Intel Xeon).", "PBEsol permittivity and Born charges by perturbation theory in VASP (16 atoms): 528 s on 16 vCPUs (AMD EPYC).", "r²SCAN+rVV10 forces on displaced atoms in VASP (16 atoms): 694 s on 16 vCPUs (AMD EPYC).", "LDA relaxation in VASP, 2 runs (8 to 16 atoms): 22 to 184 s each on 16 vCPUs (AMD EPYC).", "LDA forces on displaced atoms in VASP (16 atoms): 131 s on 16 vCPUs (AMD EPYC).", "PBEsol levels on a fine mesh in VASP, 2 runs (8 to 16 atoms): 85 to 185 s each on 16 vCPUs (AMD EPYC)."]}